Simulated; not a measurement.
{"formula": "Sr3Ag2Zn9", "space_group": "Immm", "property": "plasma frequency and Fermi velocity", "method": {"name": "r²SCAN", "program": "The DFT code and BoltzTraP2 26.3.1", "known_error": "In our tests on 28 metals, its plasma frequencies missed the measured ones by 13% in the median and were mostly too high, most of all in the magnets Fe and FeSn, at 1.7 and 2.6 times the measured."}, "notes": ["BoltzTraP2 interpolated the bands from 2349 irreducible k-points. The sums over the Fermi surface are at 300 K, without spin–orbit coupling. The plasma frequency is Drude's, unscreened. All electrons are taken to have one mean free path λ, which isn't calculated. Correlations that make electrons heavier are left out."], "structure": {"cell": {"a": 4.511, "b": 9.176, "c": 13.663}, "sites": [["Sr", "2a", 0, 0, 0], ["Sr", "4i", 0, 0, 0.2974], ["Ag", "4h", 0, 0.1985, 0.5], ["Zn", "2d", 0.5, 0, 0.5], ["Zn", "8l", 0, 0.2877, 0.1283], ["Zn", "8l", 0, 0.3522, 0.333]], "relaxed_in": "r²SCAN", "starting_structure": "a calculated one from the Alexandria database"}, "values": {"plasma_frequency_eV": 4.22, "rms_fermi_velocity_1e5_m_per_s": 6.09, "resistivity_times_mean_free_path_1e-16_ohm_m2": 18.4, "lowest_plasma_frequency_eV": 3.87, "highest_plasma_frequency_eV": 4.84, "resistivity_times_mean_free_path_along_best_axis_1e-16_ohm_m2": 14.0, "resistivity_times_mean_free_path_along_worst_axis_1e-16_ohm_m2": 22.3}, "ground_state": {"method": "r²SCAN", "program": "dft", "energy_above_hull_meV_per_atom": 49, "magnetic_order": "none"}, "notes_on_the_results": {"notes": ["The plasma frequency is 4.84 eV along a, 3.87 along b and 3.87 along c, with a root mean square of 4.22. On their own k-mesh, these sums have 0.37 states per eV and atom at the Fermi level.", "The resistivity times λ is 14.0 × 10⁻¹⁶ Ω m² along a, 21.3 along c and 22.3 along b, with a harmonic mean of 18.4."]}, "run_times": {"this_property": ["r²SCAN single point with band energies, 10 runs (14 atoms, 144 k-points): from 10 s (bands at 54 k-points) to 79 s (bands at 1,175 k-points) on 16 vCPUs (AMD EPYC), summing to 7.4 min.", "BoltzTraP2, band interpolation and Boltzmann transport, 5 runs (14 atoms, 9 bands): from 3 s (54 irreducible k-points) to 32 s (2,349 irreducible k-points) on 4 vCPUs (AMD EPYC), summing to 59 s.", "Together these used 2.0 vCPU-hours."]}}